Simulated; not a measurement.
{"formula": "SrCaRu2O8", "space_group": "P-3m1", "property": "band gap", "method": {"name": "HSE06, without phonons or spin–orbit coupling", "program": "dft", "known_error": "In our one test on a magnet of a 4d or 5d metal HSE06's gap was about 2 eV wider than the measured one, and in 44 magnetic insulators of 3d metals it missed by 0.7 eV on average."}, "notes": ["Whether the gap is direct is judged in the zone of the magnetic cell, which is twice as large as the crystal's primitive cell and folds its bands.", "Excitations within a partly filled d shell can absorb light far below this gap.", "An atomic sphere holds only a third to three quarters of a 4d or 5d ion's spin.", "The remaining notes are on the crystal's structure and ground state.", "r²SCAN can choose the wrong magnetic order, or give one to a crystal that really has none."], "caution": "The crystal's structure or ground state is in some doubt; see the notes after the results.", "structure": {"cell": {"a": 5.808, "c": 7.255}, "sites": [["Sr", "1a", 0, 0, 0], ["Ca", "1b", 0, 0, 0.5], ["Ru", "2d", "1/3", "2/3", 0.2065], ["O", "2d", "1/3", "2/3", 0.9658], ["O", "6i", 0.1643, 0.8357, 0.2762]], "relaxed_in": "r²SCAN", "starting_structure": "a calculated one from the Alexandria database"}, "values": {"band_gap_eV": 2.51, "gap_type": "direct", "least_direct_gap_eV": 2.51, "sizes_of_the_largest_moments_within_atomic_spheres_μB": {"Ru": 0.81, "O": 0.27}}, "ground_state": {"method": "r²SCAN", "program": "dft", "energy_above_hull_meV_per_atom": 104, "band_gap_eV": 1.2, "magnetic_order": "antiferromagnetic"}, "notes_on_the_results": {"notes": ["The remaining notes are on the crystal's structure and ground state.", "The ground state leaves out spin–orbit coupling, which is strong on Ru, and can change or remove the moments, and with them the order and any gap."]}, "run_times": {"this_property": ["HSE06 single point with band energies (24 atoms, 18 k-points, bands at 9 k-points, spin-polarised): 79 s on 16 vCPUs (AMD EPYC)."]}}